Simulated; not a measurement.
{"formula": "Hf4AlAsN2", "space_group": "P-6m2", "property": "optical response and colour of a metal", "method": {"name": "r²SCAN", "program": "dft", "known_error": "In our tests on 21 metals, its reflectance near 633 nm missed the measured one by 4 percentage points in the median, but by 19 to 28 in copper, TiN and AuAl₂, and in an earlier test by 38 in VN."}, "notes": ["The spectrum is that of independent particles, without local fields or spin–orbit coupling. The free electrons' damping isn't calculated, but taken as 0.1 eV. The transitions between bands are smeared by 0.1 eV, and their lifetimes, which would smooth peaks and dips, are left out.", "A reflectance is a flat surface's at normal incidence, and the colour is that of its mirror reflection in daylight. They and ε are means over polarisations. The film is free-standing and has that mean ε, and the sunlight is AM1.5G. The sphere is far smaller than the wavelength, and a value for a range is a mean over photon energy. The dip is the lowest clear local minimum from 390 to 750 nm, and its place is only rough.", "The lowest plasmon is taken as the first energy at which ε₁ rises through zero with an ε₂ under 2, or under 5 if that zero is sharp. The strongest peak of energy loss can lie far higher. Over 8 eV ε₁ often grazes zero, so the plasmon can be many eV wide, and another zero could have counted. Its energy hasn't been tested against measurement."], "structure": {"cell": {"a": 3.293, "c": 13.18}, "sites": [["Hf", "2g", 0, 0, 0.3577], ["Hf", "2h", "1/3", "2/3", 0.1703], ["Al", "1a", 0, 0, 0], ["As", "1d", "1/3", "2/3", 0.5], ["N", "2i", "2/3", "1/3", 0.2637]], "relaxed_in": "r²SCAN", "starting_structure": "a calculated one from the Open Quantum Materials Database"}, "values": {"unscreened_plasma_energy_of_free_electrons_eV": 3.36, "least_unscreened_plasma_energy_over_polarisations_eV": 2.89, "polarisation_of_plasmon_and_onset": "across c", "lowest_plasmon_eV": 17.55, "interband_onset_eV": null, "reflectance_percent": {"450 nm": 56, "550 nm": 52, "633 nm": 51, "650 nm": 52}, "permittivity_at_633_nm": {"ε1": 3.3, "ε2": 20}, "dip_in_reflectance": {"wavelength_nm": 600, "reflectance_percent": 51}, "interband_ε2": {"0.5 eV": 44, "0.75 eV": 36, "1 eV": 37, "1.25 eV": 29, "1.5 eV": 26, "2 eV": 20, "3 eV": 14, "5 eV": 7.1}, "colour_CIELAB": {"L*": 77, "a*": 0, "b*": -4, "C*": 4}, "sunlight_absorbed_by_an_opaque_piece_percent": 44, "daylight_through_a_10_nm_film_percent": 21, "width_of_hyperbolic_range_eV": 0.0, "absorption_of_a_small_sphere_in_water_um2_per_um3": {"400 to 700 nm": 14, "700 to 1350 nm": 4.8}, "mean_interband_ε2_from_800_to_2500_nm": 33}, "ground_state": {"method": "r²SCAN", "program": "dft", "energy_above_hull_meV_per_atom": 119, "magnetic_order": "none"}, "notes_on_the_results": {"notes": ["The free electrons' plasma energy is 3.36 eV (3.6 across c and 2.9 along c). The plasmon is given for light polarised across c, where the crystal conducts best. That polarisation's ε₁ first rises through zero at 0.61 eV, but with an ε₂ of 40 that is too damped to count as a plasmon. The lowest zero that is sharp, or has little loss, is the plasmon at 17.55 eV.", "For light polarised across c, the ε₂ of the transitions between bands is already over 1 at 0.3 eV, the lowest energy that is looked at, so no onset is given. A clear window, in which it stays under 1 just above the plasmon, is looked for only where the plasmon lies under 5 eV.", "The absorption of a small sphere of it in water has no strong, clear peak between 0.5 and 5 eV, but rises to 66 μm² per μm³ by 5 eV. The sphere's plasmon needs ε₁ near −3.5 and a small ε₂.", "From 5.31 eV to 5.80 eV, ε₁ is negative for one polarisation and positive for another, and that is the widest of several such stretches. But to count as hyperbolic it has to be larger in size than ε₂ in both, and no such range is 0.05 eV wide. Within that stretch it comes nearest at 5.56 eV, where ε is 0.98 + 5.8i across c and −1.5 + 6.2i along c."]}, "run_times": {"this_property": ["r²SCAN single point with independent-particle optics (8 atoms, 676 k-points, 126 bands, k·p interpolation between the k-points): 2.5 min on 4 vCPUs (Intel Xeon)."]}}